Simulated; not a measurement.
{"material": "amorphous Si₂Tb₂O₇ on InP", "family": "amorphous insulators on silicon, germanium and other cubic channels", "design": {"channel": "InP", "host": "Si", "guest": "Tb", "share": 0.5, "nitrogen": 0}, "what": "one periodic stack of amorphous Si₂Tb₂O₇ and InP(001), with two interfaces", "formula": "In48Tb26O103P40Si26", "method": "A stack is periodic, with two abrupt interfaces on InP(001), and has no native oxide, interlayer, hydrogen or fixed charge. Both of the channel's faces end in In. The insulator has just enough extra anions to take the electrons of the faces' cut bonds. The insulator was melted and quenched between the faces by the learned potential PET-MAD, with every mass set to 25 u, under restraints that keep the channel whole, its back bonds free of anions, the anions apart and the film unpolarised. Then r²SCAN relaxed it for up to about eight steps at one k-point, with the channel's inner planes held, and lined up the two sides by the potentials at their atoms. The insulator's edges are medians over 6 cells of the glass alone, which PET-MAD quenched and r²SCAN relaxed. They are from PBE0 with 1/ε∞ of exact exchange, in one snapshot of PET-MAD's zero-point and 300 K vibrations. The channel's edges are HSE06's at r²SCAN's lattice, with the valence edge raised as spin–orbit coupling raises r²SCAN's. The code is our DFT code, but for the channel's lattice and spin–orbit shift and the glass's ε∞, which are VASP's.", "check_against_measurements": {"summary": "This method failed its check, against internal photoemission from one group on 12 channels and photoemission from seven groups on silicon. Between channels, a change in the insulator's conduction edge over the channel's valence edge was 0.68 eV off (root mean square), where 0.5 was allowed and predicting no change gives 0.70. A change of insulator was 0.69 eV off for electrons, against 0.64, and 0.87 for holes, against 0.92. Without silica, both were about twice as far off as predicting no change. Against internal photoemission, the conduction edges of insulators other than silica lay 0.5 eV too low on silicon, on average, and 0.5 eV too high on germanium. Barriers for holes were 0.7 eV too high on average, and Al₂O₃'s and HfO₂'s on silicon 0.9 to 2.3 eV too high. Nine of the alloy channels weren't compared, SiGe among them. The channel's gap, which the barrier for electrons subtracts, is unchecked, as are the density, the permittivity and the bonds.", "properties": {}}, "known_limit": "Where our DFT code holds a lanthanide's 4f shell in the core, it uses pslibrary's PAW files with an added f projector. That projector was set by agreement with VASP, so a repeat in VASP isn't wholly independent.", "caveats": ["The potential feels no long-range field, and it sets where the ions near the interface end up, and so the interface's dipole. Melting eight pairs again in r²SCAN moved their mean barriers by up to 0.7 eV, and the standard errors leave that out.", "A stack has a gap if r²SCAN gives it over 0.3 eV at its one k-point. The others are averaged in, and the mean is unsound if they are the majority.", "The learned potential treated Tb as Y. DFT has Tb with its 4f shell in the core, so the edges leave out any 4f levels.", "By our own rule, a cell is partly crystallised if its cations' strongest Bragg peak is over half a perfect crystal's. Glassy ones have 0.15 to 0.4 of it, and some lie between.", "The hybrid's gaps of these glasses can miss those of real films by about 2 eV either way. Silica's is 9.9 eV against a measured 8.9 (Afanas'ev and Stesmans, 2000)."], "this_stack": {"electron_barrier_ev": 3.883, "hole_barrier_ev": 2.035, "r2scan_gap_at_one_k_point_ev": 1.767}, "mean_of_all_stacks": {"electron_barrier_ev": 3.261, "hole_barrier_ev": 2.652, "percent_with_a_gap": 100.0}, "partly_crystallised": false, "strongest_bragg_peak_of_the_cations": 0.216, "mean_atom_of_the_channel_faces": {"bonds_to_insulator_anions": 2.312, "bonds_to_insulator_cations": 0.188, "bonds_along_the_face": 0.0, "share_with_under_four_bonds": 0.0}, "largest_force_left_ev_angstrom": 0.053, "quench_ps": 13.8, "structure_from_learned_potential": {"lattice_angstrom": [[11.81, 0.0, 0.0], [0.0, 11.81, 0.0], [0.0, 0.0, 32.478]], "sites_fractional": [["In", 0.9986, 0.9831, 0.4482], ["In", 0.2682, 0.2634, 0.445], ["In", 0.0146, 0.4963, 0.458], ["In", 0.2346, 0.7169, 0.4639], ["In", 0.514, 0.0241, 0.4435], ["In", 0.7509, 0.2362, 0.4576], ["In", 0.4976, 0.4919, 0.4468], ["In", 0.7623, 0.7809, 0.4623], ["P", 0.1253, 0.3793, 0.4064], ["P", 0.3761, 0.1318, 0.4006], ["P", 0.1315, 0.855, 0.4108], ["P", 0.371, 0.6288, 0.4098], ["P", 0.6418, 0.3733, 0.41], ["P", 0.8779, 0.1243, 0.4081], ["P", 0.6337, 0.8766, 0.4086], ["P", 0.8762, 0.6299, 0.4186], ["In", 0.9997, 0.2508, 0.3629], ["In", 0.2461, 0.993, 0.3639], ["In", 0.9971, 0.7451, 0.3649], ["In", 0.2524, 0.5039, 0.3624], ["In", 0.5097, 0.259, 0.3617], ["In", 0.753, 0.0022, 0.3623], ["In", 0.5005, 0.7538, 0.3645], ["In", 0.7589, 0.5071, 0.3655], ["P", 0.125, 0.125, 0.3182], ["P", 0.375, 0.375, 0.3182], ["P", 0.125, 0.625, 0.3182], ["P", 0.375, 0.875, 0.3182], ["P", 0.625, 0.125, 0.3182], ["P", 0.875, 0.375, 0.3182], ["P", 0.625, 0.625, 0.3182], ["P", 0.875, 0.875, 0.3182], ["In", 0.0, 0.0, 0.2727], ["In", 0.25, 0.25, 0.2727], ["In", 0.0, 0.5, 0.2727], ["In", 0.25, 0.75, 0.2727], ["In", 0.5, 0.0, 0.2727], ["In", 0.75, 0.25, 0.2727], ["In", 0.5, 0.5, 0.2727], ["In", 0.75, 0.75, 0.2727], ["P", 0.125, 0.375, 0.2273], ["P", 0.375, 0.125, 0.2273], ["P", 0.125, 0.875, 0.2273], ["P", 0.375, 0.625, 0.2273], ["P", 0.625, 0.375, 0.2273], ["P", 0.875, 0.125, 0.2273], ["P", 0.625, 0.875, 0.2273], ["P", 0.875, 0.625, 0.2273], ["In", 0.0, 0.25, 0.1818], ["In", 0.25, 0.0, 0.1818], ["In", 0.0, 0.75, 0.1818], ["In", 0.25, 0.5, 0.1818], ["In", 0.5, 0.25, 0.1818], ["In", 0.75, 0.0, 0.1818], ["In", 0.5, 0.75, 0.1818], ["In", 0.75, 0.5, 0.1818], ["P", 0.125, 0.125, 0.1364], ["P", 0.375, 0.375, 0.1364], ["P", 0.125, 0.625, 0.1364], ["P", 0.375, 0.875, 0.1364], ["P", 0.625, 0.125, 0.1364], ["P", 0.875, 0.375, 0.1364], ["P", 0.625, 0.625, 0.1364], ["P", 0.875, 0.875, 0.1364], ["In", 0.9978, 0.9998, 0.0885], ["In", 0.2472, 0.25, 0.0889], ["In", 0.9961, 0.5031, 0.0893], ["In", 0.2534, 0.7494, 0.0928], ["In", 0.4932, 0.0079, 0.0899], ["In", 0.7495, 0.2506, 0.09], ["In", 0.501, 0.5005, 0.092], ["In", 0.7516, 0.7517, 0.0925], ["P", 0.1177, 0.3719, 0.042], ["P", 0.3662, 0.121, 0.0389], ["P", 0.1236, 0.8598, 0.0489], ["P", 0.3865, 0.6343, 0.046], ["P", 0.6265, 0.3827, 0.0459], ["P", 0.8625, 0.1222, 0.0428], ["P", 0.6268, 0.8822, 0.0476], ["P", 0.8856, 0.646, 0.0467], ["In", 0.9969, 0.2349, 0.9963], ["In", 0.2345, 0.9741, 0.9976], ["In", 0.0128, 0.7505, 0.9882], ["In", 0.2466, 0.515, 0.0076], ["In", 0.4867, 0.2684, 0.0029], ["In", 0.7692, 0.9596, 0.9964], ["In", 0.518, 0.7573, 0.9999], ["In", 0.7519, 0.5239, 0.006], ["Si", 0.9249, 0.2871, 0.5293], ["O", 0.5973, 0.1533, 0.479], ["Tb", 0.8407, 0.0087, 0.5412], ["O", 0.0265, 0.2945, 0.6259], ["O", 0.0121, 0.0618, 0.8264], ["Si", 0.5577, 0.8959, 0.8576], ["O", 0.0918, 0.0898, 0.9767], ["O", 0.6831, 0.1276, 0.6756], ["Si", 0.9956, 0.0727, 0.7191], ["Tb", 0.0811, 0.119, 0.6151], ["O", 0.5534, 0.9775, 0.7116], ["Tb", 0.2346, 0.6575, 0.8242], ["O", 0.4718, 0.9599, 0.8256], ["Si", 0.2851, 0.4766, 0.7472], ["Tb", 0.8189, 0.466, 0.7283], ["O", 0.6157, 0.4223, 0.7458], ["O", 0.387, 0.9496, 0.4741], ["O", 0.7724, 0.3081, 0.7012], ["Si", 0.1475, 0.1408, 0.5235], ["O", 0.2543, 0.6506, 0.6342], ["O", 0.991, 0.5129, 0.6303], ["O", 0.7638, 0.1768, 0.8258], ["O", 0.2945, 0.5202, 0.5552], ["O", 0.3093, 0.8691, 0.6209], ["O", 0.116, 0.6759, 0.5644], ["Si", 0.3131, 0.7647, 0.6538], ["Tb", 0.5738, 0.3133, 0.6838], ["O", 0.3187, 0.8071, 0.795], ["O", 0.1436, 0.5998, 0.888], ["Tb", 0.7709, 0.1839, 0.7568], ["O", 0.1576, 0.6442, 0.9691], ["O", 0.64, 0.0251, 0.5418], ["O", 0.4826, 0.8434, 0.8971], ["O", 0.2795, 0.7642, 0.9056], ["Tb", 0.156, 0.8498, 0.5761], ["O", 0.3179, 0.9941, 0.9078], ["O", 0.9368, 0.9201, 0.9881], ["O", 0.4885, 0.2238, 0.6218], ["Si", 0.8732, 0.399, 0.941], ["O", 0.9536, 0.0882, 0.672], ["Si", 0.4967, 0.0744, 0.7401], ["O", 0.4937, 0.4761, 0.6659], ["O", 0.864, 0.0989, 0.6007], ["O", 0.073, 0.1816, 0.7306], ["O", 0.7824, 0.8744, 0.582], ["O", 0.2426, 0.575, 0.7183], ["O", 0.5987, 0.5393, 0.8141], ["Si", 0.3538, 0.9357, 0.8005], ["Tb", 0.8408, 0.0267, 0.8624], ["Tb", 0.8932, 0.9322, 0.6292], ["O", 0.065, 0.7278, 0.8267], ["Tb", 0.0627, 0.3482, 0.7682], ["O", 0.6603, 0.3203, 0.876], ["Si", 0.62, 0.3551, 0.9214], ["O", 0.9369, 0.3675, 0.4892], ["Tb", 0.7867, 0.7596, 0.7083], ["O", 0.6497, 0.7244, 0.7496], ["Si", 0.6311, 0.0015, 0.6703], ["Si", 0.2872, 0.0803, 0.869], ["O", 0.2143, 0.4765, 0.792], ["O", 0.8709, 0.3366, 0.7752], ["Tb", 0.9939, 0.8717, 0.7958], ["O", 0.4215, 0.5046, 0.7595], ["O", 0.1477, 0.5735, 0.4937], ["O", 0.632, 0.25, 0.5532], ["O", 0.2257, 0.2455, 0.5072], ["Tb", 0.2611, 0.1728, 0.7142], ["O", 0.5313, 0.6793, 0.5714], ["O", 0.4502, 0.181, 0.7132], ["O", 0.1115, 0.0671, 0.4847], ["O", 0.3832, 0.863, 0.9699], ["O", 0.8901, 0.7056, 0.941], ["Si", 0.7509, 0.7305, 0.9371], ["O", 0.3893, 0.3724, 0.4706], ["O", 0.9986, 0.7684, 0.6823], ["Tb", 0.0921, 0.5915, 0.679], ["O", 0.9129, 0.2686, 0.9422], ["Si", 0.3623, 0.8684, 0.9202], ["O", 0.9426, 0.0229, 0.9166], ["O", 0.7288, 0.4116, 0.9454], ["O", 0.8689, 0.9091, 0.4821], ["O", 0.1688, 0.1467, 0.8777], ["O", 0.7199, 0.8632, 0.9456], ["O", 0.8536, 0.5542, 0.8238], ["O", 0.9059, 0.4588, 0.8981], ["Tb", 0.3847, 0.063, 0.6048], ["O", 0.0898, 0.9265, 0.6406], ["O", 0.4312, 0.9193, 0.5547], ["O", 0.4408, 0.7197, 0.6653], ["O", 0.7338, 0.9072, 0.669], ["O", 0.5213, 0.4594, 0.9186], ["O", 0.7194, 0.6736, 0.8932], ["O", 0.0788, 0.9554, 0.7225], ["Tb", 0.3149, 0.3524, 0.8386], ["Tb", 0.5463, 0.6107, 0.7097], ["Tb", 0.8263, 0.2368, 0.6409], ["O", 0.8912, 0.0468, 0.7492], ["Tb", 0.604, 0.8655, 0.5798], ["O", 0.8812, 0.7631, 0.7625], ["O", 0.4412, 0.1597, 0.5414], ["O", 0.7298, 0.5934, 0.6902], ["Si", 0.1004, 0.863, 0.6845], ["O", 0.0037, 0.48, 0.7231], ["O", 0.5885, 0.1235, 0.7726], ["Tb", 0.7485, 0.7102, 0.8074], ["O", 0.2572, 0.3505, 0.7298], ["O", 0.3379, 0.573, 0.9368], ["Tb", 0.367, 0.3497, 0.5347], ["O", 0.487, 0.3379, 0.8099], ["O", 0.1862, 0.2272, 0.8044], ["O", 0.4439, 0.7455, 0.5001], ["O", 0.3135, 0.3646, 0.9034], ["O", 0.2494, 0.8244, 0.5153], ["Si", 0.3854, 0.4419, 0.9325], ["O", 0.2458, 0.1277, 0.6501], ["O", 0.5575, 0.5513, 0.5011], ["O", 0.8311, 0.1946, 0.5132], ["O", 0.8544, 0.8583, 0.8383], ["O", 0.3731, 0.5551, 0.8498], ["O", 0.3769, 0.4006, 0.9807], ["Tb", 0.4222, 0.5654, 0.6127], ["O", 0.6658, 0.6633, 0.9729], ["Si", 0.3824, 0.8675, 0.513], ["O", 0.1196, 0.8882, 0.9511], ["O", 0.6434, 0.9985, 0.8679], ["O", 0.3757, 0.0197, 0.7591], ["O", 0.5624, 0.2526, 0.9462], ["Si", 0.5717, 0.3052, 0.5944], ["O", 0.5502, 0.9822, 0.63], ["Tb", 0.8373, 0.365, 0.8416], ["O", 0.0914, 0.4463, 0.5613], ["Si", 0.5336, 0.4478, 0.7852], ["Si", 0.0044, 0.4101, 0.5993], ["Si", 0.5743, 0.1412, 0.5301], ["O", 0.2226, 0.8031, 0.6914], ["O", 0.0091, 0.2871, 0.8392], ["O", 0.2593, 0.998, 0.8293], ["Si", 0.5498, 0.6739, 0.5216], ["O", 0.2081, 0.0795, 0.5631], ["O", 0.6737, 0.3381, 0.6251], ["Tb", 0.951, 0.6341, 0.8735], ["Tb", 0.5332, 0.6193, 0.869], ["Si", 0.0887, 0.1739, 0.8366], ["O", 0.4925, 0.4101, 0.5786], ["O", 0.8938, 0.36, 0.5709], ["Si", 0.1632, 0.5599, 0.5468], ["O", 0.3882, 0.1682, 0.8587], ["O", 0.6619, 0.7535, 0.5136], ["O", 0.0338, 0.205, 0.5434], ["O", 0.9079, 0.4601, 0.9834], ["Tb", 0.5756, 0.1701, 0.8398], ["Si", 0.0201, 0.9855, 0.9539], ["O", 0.0053, 0.9516, 0.5695], ["O", 0.5929, 0.7791, 0.8367], ["Si", 0.2227, 0.6461, 0.9241]]}, "structure_after_r2scan": {"lattice_angstrom": [[11.81, 0.0, 0.0], [0.0, 11.81, 0.0], [0.0, 0.0, 32.478]], "sites_fractional": [["In", 0.9946, 0.975, 0.4474], ["In", 0.2659, 0.2629, 0.4452], ["In", 0.0114, 0.4906, 0.459], ["In", 0.2327, 0.7087, 0.4645], ["In", 0.5101, 0.019, 0.4446], ["In", 0.7476, 0.2314, 0.4581], ["In", 0.4957, 0.4868, 0.4483], ["In", 0.757, 0.7758, 0.463], ["P", 0.123, 0.3779, 0.4064], ["P", 0.3738, 0.1287, 0.4016], ["P", 0.1314, 0.8492, 0.411], ["P", 0.3704, 0.6245, 0.4104], ["P", 0.6392, 0.3691, 0.4105], ["P", 0.8766, 0.1215, 0.4086], ["P", 0.632, 0.8748, 0.4087], ["P", 0.874, 0.6261, 0.4194], ["In", 0.9976, 0.2485, 0.3631], ["In", 0.2437, 0.9901, 0.3644], ["In", 0.9947, 0.7426, 0.3653], ["In", 0.2512, 0.5024, 0.3625], ["In", 0.507, 0.256, 0.3621], ["In", 0.7516, 0.0006, 0.3625], ["In", 0.4987, 0.7518, 0.365], ["In", 0.7565, 0.5044, 0.366], ["P", 0.125, 0.125, 0.3182], ["P", 0.375, 0.375, 0.3182], ["P", 0.125, 0.625, 0.3182], ["P", 0.375, 0.875, 0.3182], ["P", 0.625, 0.125, 0.3182], ["P", 0.875, 0.375, 0.3182], ["P", 0.625, 0.625, 0.3182], ["P", 0.875, 0.875, 0.3182], ["In", 0.0, 0.0, 0.2727], ["In", 0.25, 0.25, 0.2727], ["In", 0.0, 0.5, 0.2727], ["In", 0.25, 0.75, 0.2727], ["In", 0.5, 0.0, 0.2727], ["In", 0.75, 0.25, 0.2727], ["In", 0.5, 0.5, 0.2727], ["In", 0.75, 0.75, 0.2727], ["P", 0.125, 0.375, 0.2273], ["P", 0.375, 0.125, 0.2273], ["P", 0.125, 0.875, 0.2273], ["P", 0.375, 0.625, 0.2273], ["P", 0.625, 0.375, 0.2273], ["P", 0.875, 0.125, 0.2273], ["P", 0.625, 0.875, 0.2273], ["P", 0.875, 0.625, 0.2273], ["In", 0.0, 0.25, 0.1818], ["In", 0.25, 0.0, 0.1818], ["In", 0.0, 0.75, 0.1818], ["In", 0.25, 0.5, 0.1818], ["In", 0.5, 0.25, 0.1818], ["In", 0.75, 0.0, 0.1818], ["In", 0.5, 0.75, 0.1818], ["In", 0.75, 0.5, 0.1818], ["P", 0.125, 0.125, 0.1364], ["P", 0.375, 0.375, 0.1364], ["P", 0.125, 0.625, 0.1364], ["P", 0.375, 0.875, 0.1364], ["P", 0.625, 0.125, 0.1364], ["P", 0.875, 0.375, 0.1364], ["P", 0.625, 0.625, 0.1364], ["P", 0.875, 0.875, 0.1364], ["In", 0.9958, 0.0008, 0.0882], ["In", 0.2464, 0.2503, 0.0886], ["In", 0.9953, 0.5026, 0.0893], ["In", 0.2532, 0.7501, 0.0927], ["In", 0.4921, 0.0078, 0.09], ["In", 0.7484, 0.2517, 0.0902], ["In", 0.4998, 0.5011, 0.092], ["In", 0.749, 0.7543, 0.0921], ["P", 0.1156, 0.3715, 0.0417], ["P", 0.3623, 0.1176, 0.0393], ["P", 0.1201, 0.8588, 0.0496], ["P", 0.3855, 0.6348, 0.0459], ["P", 0.6242, 0.382, 0.046], ["P", 0.8595, 0.1228, 0.0426], ["P", 0.6249, 0.8843, 0.0467], ["P", 0.8822, 0.6448, 0.0473], ["In", 0.9924, 0.2362, 0.996], ["In", 0.2286, 0.9729, 0.9976], ["In", 0.0065, 0.7481, 0.9899], ["In", 0.2449, 0.5153, 0.008], ["In", 0.4831, 0.2656, 0.0044], ["In", 0.7646, 0.9633, 0.9943], ["In", 0.5155, 0.7577, 0.9998], ["In", 0.7477, 0.5238, 0.0061], ["Si", 0.9202, 0.2802, 0.5295], ["O", 0.5946, 0.1475, 0.4797], ["Tb", 0.8389, 0.0017, 0.5411], ["O", 0.0202, 0.287, 0.6267], ["O", 0.0011, 0.0558, 0.8295], ["Si", 0.5475, 0.8906, 0.8593], ["O", 0.085, 0.0875, 0.9785], ["O", 0.6767, 0.121, 0.6775], ["Si", 0.9891, 0.0653, 0.7204], ["Tb", 0.0748, 0.1092, 0.615], ["O", 0.5453, 0.9701, 0.7123], ["Tb", 0.2244, 0.6505, 0.825], ["O", 0.4604, 0.9555, 0.8281], ["Si", 0.2764, 0.4687, 0.7488], ["Tb", 0.8113, 0.4609, 0.7313], ["O", 0.6062, 0.4116, 0.7477], ["O", 0.3862, 0.9317, 0.4724], ["O", 0.7658, 0.3031, 0.7026], ["Si", 0.1413, 0.1326, 0.5235], ["O", 0.2471, 0.6497, 0.6348], ["O", 0.9856, 0.5056, 0.6302], ["O", 0.7541, 0.17, 0.8269], ["O", 0.2899, 0.5149, 0.5571], ["O", 0.3059, 0.8664, 0.6227], ["O", 0.1078, 0.6667, 0.5652], ["Si", 0.3086, 0.7612, 0.6551], ["Tb", 0.5677, 0.3068, 0.6847], ["O", 0.3098, 0.8015, 0.7965], ["O", 0.1339, 0.597, 0.8894], ["Tb", 0.7623, 0.1753, 0.7573], ["O", 0.1498, 0.6433, 0.9706], ["O", 0.636, 0.0194, 0.5427], ["O", 0.4752, 0.8385, 0.8995], ["O", 0.2727, 0.7589, 0.9076], ["Tb", 0.1536, 0.8399, 0.5775], ["O", 0.3088, 0.989, 0.9094], ["O", 0.9317, 0.9166, 0.9913], ["O", 0.4822, 0.22, 0.6217], ["Si", 0.8649, 0.396, 0.9414], ["O", 0.9471, 0.081, 0.6734], ["Si", 0.4884, 0.0669, 0.741], ["O", 0.4858, 0.4697, 0.6669], ["O", 0.8584, 0.0891, 0.6022], ["O", 0.0655, 0.1743, 0.7325], ["O", 0.7797, 0.866, 0.5814], ["O", 0.2365, 0.5677, 0.7196], ["O", 0.5884, 0.5318, 0.8154], ["Si", 0.344, 0.9304, 0.802], ["Tb", 0.8303, 0.0211, 0.8648], ["Tb", 0.8874, 0.9219, 0.6299], ["O", 0.0548, 0.722, 0.8274], ["Tb", 0.0544, 0.34, 0.7696], ["O", 0.6509, 0.3155, 0.8771], ["Si", 0.6125, 0.3506, 0.9225], ["O", 0.9341, 0.3602, 0.4894], ["Tb", 0.7753, 0.7546, 0.7094], ["O", 0.6401, 0.7211, 0.7511], ["Si", 0.6229, 0.996, 0.671], ["Si", 0.2762, 0.0739, 0.8704], ["O", 0.2049, 0.4697, 0.7934], ["O", 0.8638, 0.3271, 0.7765], ["Tb", 0.9859, 0.8686, 0.7972], ["O", 0.4121, 0.4962, 0.7616], ["O", 0.1451, 0.5651, 0.495], ["O", 0.627, 0.2444, 0.5538], ["O", 0.2184, 0.2372, 0.5065], ["Tb", 0.2536, 0.1639, 0.7144], ["O", 0.5295, 0.6728, 0.5722], ["O", 0.443, 0.1731, 0.7138], ["O", 0.104, 0.0546, 0.4863], ["O", 0.3753, 0.8608, 0.9715], ["O", 0.8846, 0.7039, 0.9422], ["Si", 0.7466, 0.7287, 0.9369], ["O", 0.3848, 0.3704, 0.4729], ["O", 0.9957, 0.7609, 0.6848], ["Tb", 0.0849, 0.5853, 0.6798], ["O", 0.9032, 0.2652, 0.9427], ["Si", 0.3541, 0.8638, 0.9219], ["O", 0.9259, 0.0218, 0.9214], ["O", 0.7208, 0.4097, 0.9459], ["O", 0.866, 0.9018, 0.4817], ["O", 0.1575, 0.1385, 0.8804], ["O", 0.7149, 0.8615, 0.9448], ["O", 0.8438, 0.5476, 0.8232], ["O", 0.8977, 0.4561, 0.8987], ["Tb", 0.3784, 0.0576, 0.6046], ["O", 0.0851, 0.9189, 0.6422], ["O", 0.4244, 0.9107, 0.5545], ["O", 0.4355, 0.7142, 0.6663], ["O", 0.7236, 0.9002, 0.6685], ["O", 0.5126, 0.454, 0.9201], ["O", 0.719, 0.6702, 0.8928], ["O", 0.074, 0.9497, 0.7239], ["Tb", 0.3042, 0.3441, 0.8408], ["Tb", 0.535, 0.6042, 0.7118], ["Tb", 0.8219, 0.2309, 0.6419], ["O", 0.8855, 0.0383, 0.7509], ["Tb", 0.5998, 0.8595, 0.5806], ["O", 0.8714, 0.7608, 0.7637], ["O", 0.4369, 0.1516, 0.541], ["O", 0.7183, 0.5867, 0.6927], ["Si", 0.0965, 0.8565, 0.6862], ["O", 0.9961, 0.4749, 0.7245], ["O", 0.5792, 0.115, 0.7739], ["Tb", 0.74, 0.7058, 0.8087], ["O", 0.249, 0.3423, 0.7317], ["O", 0.3256, 0.5653, 0.9396], ["Tb", 0.358, 0.3412, 0.5366], ["O", 0.4773, 0.3302, 0.8121], ["O", 0.1754, 0.2201, 0.8074], ["O", 0.4316, 0.7299, 0.5024], ["O", 0.3038, 0.3573, 0.9061], ["O", 0.2417, 0.8188, 0.5155], ["Si", 0.3772, 0.4355, 0.9343], ["O", 0.2396, 0.1218, 0.6503], ["O", 0.5634, 0.5474, 0.5011], ["O", 0.8251, 0.1892, 0.5139], ["O", 0.847, 0.8515, 0.8405], ["O", 0.3631, 0.5492, 0.8531], ["O", 0.3732, 0.3964, 0.9827], ["Tb", 0.4177, 0.5611, 0.6131], ["O", 0.6614, 0.6622, 0.9725], ["Si", 0.3763, 0.8569, 0.5131], ["O", 0.1111, 0.8872, 0.9515], ["O", 0.6336, 0.9926, 0.8696], ["O", 0.3674, 0.013, 0.7604], ["O", 0.558, 0.2473, 0.9477], ["Si", 0.5669, 0.3008, 0.5947], ["O", 0.5429, 0.9791, 0.6306], ["Tb", 0.8269, 0.3588, 0.8427], ["O", 0.0897, 0.4362, 0.5624], ["Si", 0.5241, 0.4388, 0.7868], ["Si", 0.9994, 0.4021, 0.5996], ["Si", 0.5708, 0.1352, 0.5306], ["O", 0.2202, 0.7998, 0.6933], ["O", 0.9984, 0.2809, 0.842], ["O", 0.2484, 0.9921, 0.8305], ["Si", 0.5457, 0.6682, 0.5222], ["O", 0.2038, 0.0747, 0.5633], ["O", 0.6687, 0.3317, 0.6258], ["Tb", 0.9391, 0.6323, 0.8742], ["Tb", 0.5254, 0.6127, 0.8703], ["Si", 0.0778, 0.168, 0.8394], ["O", 0.4889, 0.406, 0.5787], ["O", 0.8894, 0.3534, 0.5711], ["Si", 0.1585, 0.552, 0.5478], ["O", 0.3764, 0.1626, 0.8606], ["O", 0.6503, 0.7568, 0.5133], ["O", 0.0276, 0.1964, 0.5438], ["O", 0.9016, 0.4559, 0.9838], ["Tb", 0.5655, 0.1636, 0.841], ["Si", 0.0118, 0.9833, 0.9562], ["O", 0.0026, 0.9445, 0.5712], ["O", 0.5826, 0.7743, 0.8382], ["Si", 0.2133, 0.6419, 0.9254]]}, "definitions": "The barrier for holes is the channel's valence edge less the insulator's, and that for electrons is the insulator's conduction edge less the channel's. By our own rule, the glass's valence edge passes over one filled level for every 20 anions, which in oxides usually puts it 0.2 to 0.7 eV under the highest, and with nitrogen can put it further. Its conduction edge passes over up to as many empty levels that are spread over fewer than ten atoms.", "run_times": ["r²SCAN and HSE06 on the channel's crystal in our DFT code (8 atoms): 28 s on 16 vCPUs (AMD EPYC).", "melt, quench and vibrations of the glass with PET-MAD, 6 runs (110 atoms): 1,655 to 3,302 s each on 4 vCPUs (AMD EPYC).", "r²SCAN relaxation of the glass in our DFT code, 6 runs (110 atoms): 213 to 869 s each on 16 vCPUs (AMD EPYC, Intel Xeon).", "levels of the glass in our DFT code, once with HSE06 and twice with dielectric-dependent PBE0, 6 runs (110 atoms): 219 to 631 s each on 16 vCPUs (AMD EPYC, Intel Xeon).", "melt and quench of the insulator on the channel with PET-MAD, 10 runs (243 atoms): 1,167 to 7,077 s each on 16 vCPUs (AMD EPYC).", "r²SCAN relaxation of the stack in our DFT code, 10 runs (243 atoms): 232 to 1,166 s each on 16 vCPUs (Intel Xeon)."]}